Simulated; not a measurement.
{"formula": "GaPO3S", "space_group": "P1", "property": "effective masses", "method": {"name": "r²SCAN without spin–orbit coupling or phonons, as the bare bands' conductivity masses, averaged over each edge's carriers at 300 K", "program": "The DFT code and BoltzTraP2 26.3.1", "known_error": "We have no test on bands as narrow as its holes', whose masses depend strongly on the functional, and whose real carriers often hop as small polarons, while in our tests the electrons' masses of 12 semiconductors were 8% off HSE06's."}, "notes": ["A carrier's mass is the harmonic mean over directions.", "The distance to the next band is the least at one k-point, among the states within 0.1 eV of the edge.", "Coordinates of k are in the reciprocal axes of the conventional cell.", "The remaining notes are on the crystal's structure and ground state.", "The gap in r²SCAN is typically 20 to 30% too narrow, by our tests."], "values": {"electron_mass_mₑ": 0.52, "electron_masses_by_direction_mₑ": {"at 20° from the normal to the ab plane": 0.46, "along a": 0.49, "at 19° from [01−1]": 0.63}, "electron_density_of_states_mass_mₑ": 0.51, "effective_density_of_conduction_states_at_300_K_per_cm3": 9.1e+18, "conduction_bottom_at": "Γ", "distance_to_the_next_conduction_band_eV": 2.04, "hole_mass_mₑ": 4.7, "hole_masses_by_direction_mₑ": {"at 15° from c": 2.8, "at 14° from [110]": 4.2, "at 17° from [1−1−1]": 28}, "hole_density_of_states_mass_mₑ": 5.7, "effective_density_of_valence_states_at_300_K_per_cm3": 3.4e+20, "valence_top_at": "zone-boundary point k = (0.5, 0, −0.5)", "distance_to_the_next_valence_band_eV": 0.84}, "structure": {"cell": {"a": 4.85, "b": 5.02, "c": 5.343, "alpha": 113.94, "beta": 92.69, "gamma": 117.66}, "sites": [["Ga", "1a", 0, 0, 0], ["P", "1a", 0.7447, 0.4918, 0.2382], ["O", "1a", 0.4117, 0.2733, 0.2646], ["O", "1a", 0.7332, 0.7451, 0.1532], ["O", "1a", 0.8479, 0.2773, 0.0122], ["S", "1a", 0.1071, 0.7341, 0.6072]], "relaxed_in": "r²SCAN", "starting_structure": "a calculated one from the Open Quantum Materials Database"}, "ground_state": {"method": "r²SCAN", "program": "dft", "energy_above_hull_meV_per_atom": 57, "magnetic_order": "none"}, "run_times": {"this_property": ["r²SCAN single point with band energies, 5 runs (6 atoms, 100 k-points): from 11 s (bands at 320 k-points) to 23 s (bands at 299 k-points) on 4 vCPUs (AMD EPYC), summing to 81 s.", "BoltzTraP2, band interpolation and Boltzmann transport (6 atoms, 2 bands, 811 irreducible k-points): 22 s on 4 vCPUs (AMD EPYC).", "Together these used 6.9 vCPU-minutes."]}}